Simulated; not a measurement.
{"material": "amorphous SiO₂/largely crystalline HfO₂ with an oxide layer of 75% Mg and 25% V", "family": "dipole layers between amorphous silica and largely crystalline hafnia", "design": {"dopant": "V", "codopant": "Mg", "share": 75}, "added_cations_1e14_per_cm2": {"Mg": 5.44, "V": 1.81}, "method": "Learned potentials made this structure. NEP89 quenched the two films, and PET-MAD relaxed them, and then, with every mass set to 25 u, melted the middle of the stack at 5000 K, held it at 3200 K for 4.5 ps, cooled it to 1400 K in 9 ps and then to 100 K, and relaxed it. r²SCAN at 500 eV (PAW, Γ point, dipole correction) then relaxed it for up to 12 steps, towards 0.12 eV/Å. Atoms tagged 0 stayed where the potentials put them, and those tagged 2 moved as one body. The undoped stacks' and crystalline oxides' values were calculated beforehand in the DFT code, with the same PAW files. A threshold shift is the vacuum step of a blank, which is the same stack with a layer of HfO₂, less this stack's.", "check_against_measurements": "This method missed its check: for six elements, differences between mean shifts were 0.32 V off, where 0.25 was allowed and predicting no change gives 0.44. That supports a large change's direction, and not its size. The other quantities are unchecked. No measured shift was compared for V.", "limits": "There is no silicon channel, gate metal or fixed charge, and the layer was put at the interface by hand. The potentials have no explicit long-range electrostatics. PET-MAD's energies favour large dipoles more than r²SCAN's do, so it probably exaggerates differences between layers. The slab's free faces can set its gap. The melt's height is fixed by an assumed volume for each oxide, which the added thickness mostly repeats.", "note": "This is one small glass. Its step scatters from glass to glass by 0.6 to 1.2 V, depending on the layer, so only the mean of many is a prediction. A state's shares are as the DFT code divides it among the atoms, and another division would give other shares.", "zero_of_the_shifts": "The blank only adds HfO₂ to HfO₂, which should shift nothing, yet its vacuum step lies 0.26 ± 0.05 V from that of the stack with no layer, for an unknown cause. So the zero of these shifts is unsure by about that much, and those from the blank were mostly more negative than the measured ones.", "threshold_shift_of_all_cells_V": {"mean": -0.298, "standard_error": 0.081, "cells": 127, "mean_from_the_stack_with_no_layer": -0.029}, "r2SCAN": {"vacuum_step_hafnia_less_silica_eV": -1.311, "slab_gap_eV": 2.517, "highest_filled_state_shares": {"O": 0.95, "Si": 0.04, "Hf": 0.0, "Mg": 0.01, "V": 0.0}, "lowest_empty_state_shares": {"O": 0.27, "Si": 0.01, "Hf": 0.02, "Mg": 0.01, "V": 0.69}, "threshold_shift_V": 0.034, "largest_force_left_eV_per_angstrom": 0.076, "dopants": {"Mg": {"effective_coordination_number": 4.34, "oxygen_bond_angstrom": 2.026, "share_of_its_oxygens_on_Si": 0.36, "share_of_its_oxygens_on_Hf": 0.68}, "V": {"effective_coordination_number": 3.66, "oxygen_bond_angstrom": 1.7, "share_of_its_oxygens_on_Si": 0.12, "share_of_its_oxygens_on_Hf": 0.62}}, "Si_O_Si_bridges": 41, "oxygens_on_one_Si": 14, "O_O_bonds": 0}, "structure_from_the_learned_potentials": {"cell_angstrom": [10.5, 10.5, 28.0], "elements": "O O O O O O Si O Si Si Si O O O O O Si Si Si O O O O O O Si Si Si O O O Si O O O O Si O O O O Si O O O O Si Si O O Si Si O O Si O O O O O Si Si Si Si O O O Si O O O Si O O Hf O O Hf Hf Hf O O O Hf O O O O Hf O O O Hf O O Hf O O O O Hf O Hf O O Hf O O O O O O Hf Hf Hf O Hf Hf O O O Hf Hf O Hf O O O Hf O Hf O O O O O O O O Hf Hf O O Hf O O O O Mg Mg O Mg V O V O O Mg O O Mg Mg O", "tags": "0100011001001011101011011001110111101000011011110111000011000001101010102222111211211221221221212221112212222111221111111222111212112121212222111111111111111111111", "positions_angstrom": [[2.609, 7.785, 8.051], [6.113, 3.947, 12.199], [5.663, 5.964, 8.268], [4.306, 8.141, 6.103], [8.296, 1.01, 5.939], [7.687, 5.919, 15.406], [8.717, 0.784, 12.075], [8.242, 5.737, 7.263], [5.286, 4.387, 8.202], [7.363, 3.317, 12.962], [10.488, 8.053, 6.217], [6.395, 3.799, 7.192], [1.239, 1.512, 9.834], [2.153, 3.563, 5.483], [5.385, 3.74, 9.669], [1.652, 9.907, 8.693], [2.05, 4.418, 11.417], [8.825, 5.439, 5.776], [1.304, 8.34, 8.79], [3.838, 4.085, 7.54], [3.765, 1.222, 8.953], [2.219, 6.023, 11.778], [0.274, 1.742, 5.773], [8.067, 2.271, 11.954], [5.042, 10.168, 12.971], [6.728, 1.001, 6.27], [0.624, 3.317, 6.017], [3.91, 0.59, 18.009], [7.466, 6.962, 9.669], [9.462, 0.488, 10.648], [6.477, 1.127, 7.898], [5.265, 0.557, 8.873], [0.977, 3.751, 12.429], [5.803, 8.501, 11.1], [5.818, 0.472, 10.398], [6.797, 8.0, 7.287], [0.162, 4.112, 9.096], [1.538, 8.068, 5.699], [9.853, 0.628, 7.967], [2.889, 5.972, 6.028], [6.051, 10.086, 5.846], [1.183, 7.259, 11.82], [9.671, 2.856, 9.49], [4.785, 4.361, 5.123], [2.921, 10.237, 10.964], [1.593, 4.213, 9.895], [2.457, 0.48, 9.616], [10.16, 1.325, 9.428], [9.567, 6.902, 5.479], [9.87, 5.427, 9.417], [6.024, 10.004, 11.691], [6.404, 7.038, 11.0], [9.976, 4.324, 5.447], [4.895, 9.647, 8.167], [7.15, 6.618, 8.08], [6.222, 2.207, 5.286], [10.249, 6.65, 12.231], [1.007, 7.912, 10.328], [7.487, 4.775, 5.014], [0.604, 3.731, 7.571], [3.409, 4.463, 6.006], [5.507, 8.925, 6.849], [6.265, 3.812, 5.572], [5.028, 4.368, 11.122], [1.604, 8.357, 12.965], [0.049, 7.833, 7.868], [9.619, 0.736, 13.417], [2.859, 7.511, 6.467], [5.194, 5.991, 10.988], [9.984, 9.557, 5.868], [7.543, 10.165, 12.219], [9.77, 0.587, 6.36], [8.996, 3.579, 20.972], [2.003, 8.83, 20.979], [7.246, 10.244, 21.458], [3.746, 1.184, 22.986], [0.244, 7.319, 19.326], [1.481, 8.196, 15.202], [1.846, 3.237, 18.835], [5.498, 2.331, 22.56], [8.984, 10.103, 17.421], [6.468, 4.21, 16.947], [3.751, 8.875, 22.938], [7.324, 0.805, 17.547], [3.728, 10.154, 19.366], [1.999, 6.108, 21.17], [7.249, 6.435, 22.982], [9.065, 4.71, 17.372], [7.247, 4.994, 21.456], [1.998, 3.58, 20.975], [2.717, 3.873, 14.755], [5.501, 3.577, 20.973], [3.747, 10.243, 21.461], [5.818, 7.557, 16.941], [8.997, 8.828, 20.976], [5.348, 8.927, 15.504], [0.249, 6.434, 22.984], [5.496, 0.857, 21.172], [7.248, 1.185, 22.982], [0.881, 6.076, 14.898], [0.143, 5.997, 17.806], [4.412, 9.755, 17.168], [8.997, 2.332, 22.557], [3.749, 3.626, 22.932], [1.578, 7.493, 17.112], [2.0, 7.579, 22.562], [1.998, 0.858, 21.171], [0.247, 1.186, 22.984], [3.75, 6.433, 22.982], [7.079, 4.946, 19.31], [5.216, 1.549, 17.93], [7.563, 6.713, 12.097], [0.248, 10.245, 21.46], [3.748, 4.994, 21.456], [8.959, 8.688, 18.857], [7.18, 7.507, 19.076], [5.765, 3.47, 18.764], [7.334, 6.092, 17.57], [8.643, 8.173, 14.359], [1.576, 4.505, 17.171], [3.795, 3.98, 19.07], [5.499, 7.58, 22.558], [1.998, 2.331, 22.56], [0.247, 8.876, 22.935], [5.382, 8.49, 18.843], [7.107, 9.994, 19.197], [6.81, 10.205, 15.782], [8.998, 0.855, 21.17], [1.924, 8.371, 18.986], [5.496, 8.828, 20.973], [8.105, 3.703, 15.663], [7.434, 2.292, 18.893], [5.499, 6.106, 21.167], [9.066, 7.258, 17.388], [7.245, 8.877, 22.932], [3.342, 8.867, 14.831], [7.248, 3.628, 22.934], [3.724, 7.491, 19.11], [0.245, 3.627, 22.931], [0.248, 4.995, 21.457], [8.998, 7.58, 22.561], [8.999, 6.107, 21.17], [0.384, 4.708, 19.359], [3.014, 9.986, 12.919], [2.531, 1.387, 17.783], [0.19, 2.193, 18.58], [8.428, 4.474, 13.468], [2.191, 0.976, 13.606], [0.324, 0.542, 17.566], [10.269, 5.024, 13.295], [3.574, 3.88, 11.578], [9.128, 3.32, 18.971], [1.398, 4.44, 15.417], [6.068, 7.59, 14.119], [7.616, 6.943, 13.995], [6.922, 2.719, 14.381], [10.492, 3.496, 14.934], [0.659, 2.073, 13.522], [8.55, 1.946, 16.419], [0.479, 9.744, 15.71], [9.128, 6.519, 10.686], [9.004, 10.124, 15.149], [0.423, 9.846, 19.188]]}, "structure_after_r2SCAN": {"cell_angstrom": [10.5, 10.5, 28.0], "elements": "O O O O O O Si O Si Si Si O O O O O Si Si Si O O O O O O Si Si Si O O O Si O O O O Si O O O O Si O O O O Si Si O O Si Si O O Si O O O O O Si Si Si Si O O O Si O O O Si O O Hf O O Hf Hf Hf O O O Hf O O O O Hf O O O Hf O O Hf O O O O Hf O Hf O O Hf O O O O O O Hf Hf Hf O Hf Hf O O O Hf Hf O Hf O O O Hf O Hf O O O O O O O O Hf Hf O O Hf O O O O Mg Mg O Mg V O V O O Mg O O Mg Mg O", "tags": "0100011001001011101011011001110111101000011011110111000011000001101010102222111211211221221221212221112212222111221111111222111212112121212222111111111111111111111", "positions_angstrom": [[2.609, 7.785, 8.051], [6.215, 3.871, 12.225], [5.663, 5.964, 8.268], [4.306, 8.141, 6.103], [8.296, 1.01, 5.939], [8.218, 6.039, 15.03], [8.826, 0.675, 11.996], [8.242, 5.737, 7.263], [5.286, 4.387, 8.202], [7.413, 3.113, 12.96], [10.488, 8.053, 6.217], [6.395, 3.799, 7.192], [1.327, 1.52, 9.802], [2.153, 3.563, 5.483], [5.475, 3.727, 9.654], [1.678, 9.926, 8.646], [2.186, 4.494, 11.304], [8.825, 5.439, 5.776], [1.307, 8.368, 8.765], [3.838, 4.085, 7.54], [3.833, 1.244, 8.952], [2.34, 6.112, 11.63], [0.274, 1.742, 5.773], [7.883, 1.987, 11.904], [5.276, 10.227, 12.959], [6.728, 1.001, 6.27], [0.624, 3.317, 6.017], [4.303, 0.731, 17.807], [7.554, 6.987, 9.629], [9.58, 0.434, 10.579], [6.477, 1.127, 7.898], [5.31, 0.538, 8.882], [1.114, 3.821, 12.293], [5.864, 8.446, 11.121], [5.925, 0.409, 10.377], [6.797, 8.0, 7.287], [0.226, 4.125, 9.1], [1.538, 8.068, 5.699], [9.853, 0.628, 7.967], [2.889, 5.972, 6.028], [6.051, 10.086, 5.846], [1.283, 7.315, 11.789], [9.759, 2.862, 9.542], [4.785, 4.361, 5.123], [3.032, 10.17, 10.871], [1.711, 4.26, 9.791], [2.527, 0.473, 9.574], [10.243, 1.334, 9.399], [9.567, 6.902, 5.479], [9.933, 5.435, 9.417], [6.204, 9.945, 11.653], [6.572, 7.028, 11.001], [9.976, 4.324, 5.447], [4.895, 9.647, 8.167], [7.15, 6.618, 8.08], [6.222, 2.207, 5.286], [10.372, 6.682, 12.253], [0.927, 7.947, 10.299], [7.487, 4.775, 5.014], [0.604, 3.731, 7.571], [3.409, 4.463, 6.006], [5.507, 8.925, 6.849], [6.265, 3.812, 5.572], [5.178, 4.337, 11.128], [1.763, 8.441, 12.862], [0.049, 7.833, 7.868], [9.804, 0.798, 13.269], [2.859, 7.511, 6.467], [5.406, 5.948, 11.033], [9.984, 9.557, 5.868], [7.765, 9.932, 12.099], [9.77, 0.587, 6.36], [9.405, 3.681, 20.745], [2.412, 8.932, 20.752], [7.655, 10.346, 21.231], [4.155, 1.286, 22.759], [0.6, 7.411, 19.074], [1.716, 8.315, 15.064], [2.247, 3.362, 18.615], [5.907, 2.433, 22.333], [9.355, 10.189, 17.263], [6.815, 4.399, 16.698], [4.16, 8.977, 22.71], [7.696, 0.897, 17.371], [4.178, 10.294, 19.158], [2.408, 6.21, 20.943], [7.658, 6.537, 22.755], [9.421, 4.79, 17.104], [7.656, 5.096, 21.229], [2.407, 3.682, 20.748], [3.091, 4.147, 14.451], [5.91, 3.679, 20.746], [4.156, 10.345, 21.234], [6.193, 7.716, 16.702], [9.406, 8.93, 20.749], [5.636, 9.114, 15.287], [0.658, 6.536, 22.757], [5.905, 0.958, 20.945], [7.657, 1.287, 22.755], [1.094, 6.177, 14.838], [0.514, 6.08, 17.533], [4.695, 9.902, 16.927], [9.406, 2.434, 22.33], [4.158, 3.728, 22.704], [1.966, 7.581, 16.917], [2.409, 7.681, 22.335], [2.407, 0.96, 20.944], [0.656, 1.288, 22.757], [4.159, 6.535, 22.755], [7.466, 5.089, 19.065], [5.624, 1.67, 17.736], [7.825, 6.786, 12.022], [0.657, 10.347, 21.233], [4.157, 5.096, 21.229], [9.344, 8.749, 18.645], [7.566, 7.624, 18.829], [6.152, 3.623, 18.514], [7.701, 6.228, 17.301], [9.096, 8.471, 14.258], [1.998, 4.605, 16.947], [4.198, 4.125, 18.874], [5.908, 7.682, 22.331], [2.407, 2.433, 22.333], [0.656, 8.978, 22.708], [5.759, 8.618, 18.61], [7.484, 10.114, 19.0], [7.11, 10.341, 15.646], [9.407, 0.957, 20.942], [2.286, 8.456, 18.774], [5.905, 8.93, 20.746], [8.436, 3.691, 15.472], [7.859, 2.468, 18.588], [5.908, 6.208, 20.94], [9.445, 7.353, 17.137], [7.654, 8.979, 22.705], [3.579, 8.928, 14.664], [7.657, 3.73, 22.707], [4.118, 7.623, 18.891], [0.654, 3.729, 22.704], [0.657, 5.097, 21.23], [9.408, 7.682, 22.334], [9.408, 6.209, 20.943], [0.764, 4.829, 19.119], [3.223, 10.054, 12.833], [2.95, 1.562, 17.607], [0.586, 2.321, 18.36], [8.703, 4.058, 13.348], [2.394, 1.067, 13.437], [0.701, 0.663, 17.369], [10.373, 4.992, 13.214], [3.684, 3.936, 11.52], [9.55, 3.467, 18.753], [1.759, 4.554, 15.199], [6.484, 7.808, 13.986], [8.06, 7.26, 13.832], [6.992, 2.695, 14.447], [10.872, 3.549, 14.795], [0.838, 2.135, 13.342], [8.985, 1.907, 16.102], [0.859, 9.938, 15.604], [9.355, 6.731, 10.567], [9.353, 10.383, 15.081], [0.849, 9.951, 18.97]]}, "run_times": ["melt and quench of 2 cells with the learned potential PET-MAD, 64 runs (163 atoms): 3,228 to 6,364 s each on 4 vCPUs (AMD EPYC, Intel Xeon).", "r²SCAN relaxation, 128 runs (163 atoms): 107 to 753 s each on 16 vCPUs (AMD EPYC, Intel Xeon).", "HSE06 single point, 4 runs (163 atoms): 547 to 902 s each on 16 vCPUs (AMD EPYC, Intel Xeon)."]}